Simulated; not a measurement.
{"subject": "A step of wet etching: the Ge–Sn bond of GeH₃–SnH₃, attacked in water by F⁻, with 3 further water molecules", "context": "The cluster is a free molecule that stands for one site of GeSn, with no lattice to hold it. The etchant is met in ammonium fluoride and buffered HF. Clusters and etchants are crossed systematically, so this needn't be a workable etch, and one step's rate isn't a film's etch rate.", "cluster_smiles": "[GeH3:1][SnH3:2]", "etchant_smiles": "[F-:3]", "numbered_atoms": "1 is the centre, 2 leaves it, and 3 or an atom like it attacks. Protons on N, O, S and halogens are free to move, so the names are of the starting forms.", "total_charge": -1, "method": {"search": "A learned potential (OrbMol-v2), with a correction for the solvent that we fitted to DFT, searched at random for the complexes, intermediates and saddles, with protons passing directly or by way of the other molecules. It kept only paths on which the named etchant breaks the named bond, though a water may bind the centre too, and which leave the cluster's other bonds whole. So an attack by another of the molecules, on another bond or on a capping group may be faster. Most of that search ran on a quicker network that we taught to copy the potential, which then refined the lowest. All structures are closed shells, so no path by way of radicals, or of the solid's own electrons and holes, was searched.", "structures_and_vibrations": "B3LYP-D4 in PySCF, in a C-PCM continuum of water with SMD's radii (but at least 2 Å for metals), then converged the lowest candidates, followed each saddle downhill to both its ends by relaxations in short steps, and gave the vibrations, by differences of its forces. Its basis is def2-SVP on H to F, and def2-TZVP on heavier atoms without the main groups' f functions, with diffuse functions on N, chalcogens and halogens. Every structure, vibration and energy here is from DFT or beyond. ", "energies": "Final energies are single points by PySCF, in the def2-TZVPD basis with density fitting, in SMD's continuum of water at 25 °C, with SMD18's radii for Br and I and at least 2 Å for each metal. Elements past Kr have def2's scalar-relativistic core potentials, and there is no other relativity, no spin–orbit coupling and no counterpoise correction. The second continuum is C-PCM, with 1.2 times the van der Waals radii (1.32 Å for H, and at least 2.4 Å for metals) and no surface tensions. The values in a vacuum are on the same structures. There most ions with two or more negative charges don't bind their last electrons, which only the basis holds in. CCSD(T) is a composite estimate of its basis limit in a vacuum, with ωB97M-V's solvation energy added: Hartree–Fock in quadruple zeta, MP2's correlation extrapolated from triple and quadruple zeta (both by PySCF), and Psi4's DLPNO-CCSD(T) less its local MP2 in triple zeta, with its normal cut-offs, but for a tight one on pairs and looser ones on triples. The bases are jun-cc-pV(n+d)Z for H, B to F and Al to Cl, cc-pwCVnZ for the d block, and aug-cc-pwCVnZ less its highest diffuse shell for the heavier p block, with core potentials from Cu on. The d block's outer cores and the heavier p block's d shells are correlated, and other cores are frozen. On 14 small reactions of ours, the local approximation was 0.014 eV (0.6% of their mean size) from canonical CCSD(T) on average, and at most 0.04 eV (3%), and bound every complex a little too weakly.", "charges_and_bond_orders": "Charges, Wiberg's bond orders (both in intrinsic atomic orbitals) and frontier levels are ωB97M-V's in SMD. Atoms are numbered by their lines in that point's own structure, and angles are in degrees.", "free_energies": "A free energy adds to each method's energy the zero-point and thermal terms of a rigid rotor and harmonic oscillator, with Grimme's free-rotor entropy for soft modes, at 1 mol/L. Each state is the lowest arrangement that was found for it, with no symmetry number or entropy of conformers, so values are for one bond. Changes of conformer and of hydrogen bonds, the moves of protons away from an intermediate's centre or within the reactants' and products' complexes, and a metal's uptake of water are all taken to be fast.", "barriers_and_rates": "The barrier is the largest rise in free energy along the path, from the separate reactants, their complex, or any intermediate that is reached before that rise's top. B3LYP-D4, with estimated thermal terms, judges which minima off the path are so reached. But where such a minimum seemed deep enough to raise the barrier, and its way in lay within about 30 kJ/mol of that top, ωB97M-V at 25 °C settles it for all methods. Every method's barrier is along the path that is lowest by ωB97M-V, which needn't be its own lowest. Rates are Eyring's, with no tunnelling or recrossing. The continuum is that of pure water at 25 °C at every temperature, which is a rough stand-in for a hot or concentrated bath, and its own entropy is counted in the energy. Bringing molecules together costs a gas's entropy here, so a barrier from the separate reactants probably grows too fast with temperature, by roughly 15 kJ/mol in 100 K, and these rates give no reliable activation energy."}, "known_errors": "These calculations missed their check against measurements, in every method. On 31 measured rates of molecules in water, ωB97M-V's barriers are 13 kJ/mol (17%) off on average, which is over a hundredfold in rate. It orders 49 of 53 clearly different pairs of molecules' rates rightly, but its differences are about as far off as the measured ones are large. Against 19 etch rates of Si, Ge and their compounds, each taken as one site's barrier, it's 27 kJ/mol (30%) off, and orders only 16 of 21 clear pairs rightly, so it doesn't predict selectivities. Its 22 activation energies are 30 kJ/mol (51%) too low on average. No molecule tested an oxidation, fluoride's attack on Si, or any bond of Si or Ge but Si–O, and nothing tested HfO₂, ZrO₂, a low-k film or any III–V compound but AlN. In our own tests, three new searches in place of the one, with an earlier and less thorough way of following them up, moved 102 barriers by 4 kJ/mol (6%) on average, 13 of them by over 10, and by at most 26. Converging and vibrating the structures again in a triple-zeta basis on every atom moved 21 smaller cases' barriers by 1.2 kJ/mol (1.4%) on average, and by at most 4. The forces leave out the grid's response. Adding it, on a finer grid, moved 34 structures' free energies by 0.3 kJ/mol on average (0.4% of a typical barrier), and by at most 3.", "separate_reactants": {"about": "The zero of every level is the cluster alone at 1 mol/L, and the etchant together with its waters at 1 mol/L, each in the continuum.", "cluster": {"centre": "Ge1", "centre's_charge": 0.16, "centre's_neighbours": [{"atoms": "Ge1–Sn2", "group": "SnH₃, which leaves", "length_ang": 2.61, "bond_order": 0.97, "charge": 0.59}, {"atoms": "Ge1–H3", "group": "H", "length_ang": 1.544, "bond_order": 0.97, "charge": -0.09, "angle_from_the_leaving_atom": 111}, {"atoms": "Ge1–H4", "group": "H", "length_ang": 1.543, "bond_order": 0.97, "charge": -0.09, "angle_from_the_leaving_atom": 110}, {"atoms": "Ge1–H5", "group": "H", "length_ang": 1.543, "bond_order": 0.97, "charge": -0.09, "angle_from_the_leaving_atom": 111}], "highest_filled_eV": -9.477, "lowest_empty_eV": 1.099}, "etchant_with_its_waters": {"molecules": "F⁻ + 3 H₂O", "highest_filled_eV": -11.043, "imaginary_modes_counted_as_real_per_cm": ["44i"]}}, "mechanism": "direct: no adduct of the new group was found to lie on the path", "lowest_path_found": [{"point": "the reactants' complex", "molecules": "GeSnH₆ + F⁻ + 3 H₂O", "free_energy_at_25_C_kJ_per_mol": {"ωB97M-V": 33.2, "PBE0-D3(BJ)": 32.3, "r²SCAN-D4": 32.4, "LC-ωPBE-D3(BJ)": 33.3, "CCSD(T)": 35.0, "ωB97M-V in C-PCM": 44.8}, "energy_without_thermal_terms_by_ωB97M-V_kJ_per_mol": -21.7, "centre": "Ge1", "centre's_charge": 0.15, "centre's_neighbours": [{"atoms": "Ge1–Sn2", "group": "SnH₃, which leaves", "length_ang": 2.611, "bond_order": 0.98, "charge": 0.57}, {"atoms": "Ge1–H7", "group": "H", "length_ang": 1.544, "bond_order": 0.97, "charge": -0.08, "angle_from_the_leaving_atom": 110}, {"atoms": "Ge1–H8", "group": "H", "length_ang": 1.542, "bond_order": 0.97, "charge": -0.09, "angle_from_the_leaving_atom": 111}, {"atoms": "Ge1–H9", "group": "H", "length_ang": 1.542, "bond_order": 0.97, "charge": -0.09, "angle_from_the_leaving_atom": 111}]}, {"point": "saddle 1", "what": "Between the two ends of its descents, Ge1–F3 forms, Ge1–O6 forms and Ge1–Sn2 breaks.", "unstable_mode_per_cm": "58i", "that_mode_mostly_changes": ["Ge1–O6"], "free_energy_at_25_C_kJ_per_mol": {"ωB97M-V": 116.1, "PBE0-D3(BJ)": 125.5, "r²SCAN-D4": 117.3, "LC-ωPBE-D3(BJ)": 139.8, "CCSD(T)": 124.7, "ωB97M-V in C-PCM": 105.3}, "energy_without_thermal_terms_by_ωB97M-V_kJ_per_mol": 62.0, "centre": "Ge1", "centre's_charge": 0.86, "centre's_neighbours": [{"atoms": "Ge1–Sn2", "group": "SnH₃, which leaves", "length_ang": 4.313, "bond_order": 0, "charge": -0.25}, {"atoms": "Ge1–F3", "group": "F", "length_ang": 1.833, "bond_order": 0.55, "charge": -0.61, "hydrogen_bonds_accepted": 1, "angle_from_the_leaving_atom": 128}, {"atoms": "Ge1–O6", "group": "OH₂", "length_ang": 3.066, "bond_order": 0.06, "charge": -0.82, "hydrogen_bonds_accepted": 0, "angle_from_the_leaving_atom": 57}, {"atoms": "Ge1–H7", "group": "H", "length_ang": 1.531, "bond_order": 0.95, "charge": -0.08, "angle_from_the_leaving_atom": 79}, {"atoms": "Ge1–H8", "group": "H", "length_ang": 1.524, "bond_order": 0.94, "charge": -0.09, "angle_from_the_leaving_atom": 40}, {"atoms": "Ge1–H9", "group": "H", "length_ang": 1.527, "bond_order": 0.94, "charge": -0.09, "angle_from_the_leaving_atom": 125}]}, {"point": "intermediate 1", "what": "an intermediate with the bond broken and a new group on the centre", "molecules": "GeH₅OF + SnH₃⁻ + 2 H₂O", "free_energy_at_25_C_kJ_per_mol": {"ωB97M-V": 103.7, "PBE0-D3(BJ)": 107.6, "r²SCAN-D4": 101.3, "LC-ωPBE-D3(BJ)": 125.9, "CCSD(T)": 116.9, "ωB97M-V in C-PCM": 87.6}, "energy_without_thermal_terms_by_ωB97M-V_kJ_per_mol": 44.5, "centre": "Ge1", "centre's_charge": 0.86, "centre's_neighbours": [{"atoms": "Ge1–Sn2", "group": "SnH₃, which leaves", "length_ang": 4.426, "bond_order": 0, "charge": -0.2}, {"atoms": "Ge1–F3", "group": "F", "length_ang": 1.872, "bond_order": 0.49, "charge": -0.67, "hydrogen_bonds_accepted": 0, "angle_from_the_leaving_atom": 122}, {"atoms": "Ge1–O6", "group": "OH₂", "length_ang": 2.386, "bond_order": 0.22, "charge": -0.75, "hydrogen_bonds_accepted": 0, "angle_from_the_leaving_atom": 60}, {"atoms": "Ge1–H7", "group": "H", "length_ang": 1.528, "bond_order": 0.94, "charge": -0.11, "angle_from_the_leaving_atom": 79}, {"atoms": "Ge1–H8", "group": "H", "length_ang": 1.529, "bond_order": 0.93, "charge": -0.11, "angle_from_the_leaving_atom": 43}, {"atoms": "Ge1–H9", "group": "H", "length_ang": 1.529, "bond_order": 0.94, "charge": -0.11, "angle_from_the_leaving_atom": 136}]}, {"point": "saddle 2", "what": "Between the two ends of its descents, H15 moves from O5 to Sn2.", "unstable_mode_per_cm": "1184i", "that_mode_mostly_changes": ["O5–H15", "Sn2–H15"], "free_energy_at_25_C_kJ_per_mol": {"ωB97M-V": 145.7, "PBE0-D3(BJ)": 146.1, "r²SCAN-D4": 131.4, "LC-ωPBE-D3(BJ)": 155.5, "CCSD(T)": 161.1, "ωB97M-V in C-PCM": 131.4}, "energy_without_thermal_terms_by_ωB97M-V_kJ_per_mol": 109.0, "centre": "Ge1", "centre's_charge": 0.83, "centre's_neighbours": [{"atoms": "Ge1–Sn2", "group": "SnH₄, which leaves", "length_ang": 4.427, "bond_order": 0, "charge": 0.2}, {"atoms": "Ge1–F3", "group": "F", "length_ang": 2.006, "bond_order": 0.35, "charge": -0.68, "hydrogen_bonds_accepted": 1, "angle_from_the_leaving_atom": 135}, {"atoms": "Ge1–O5", "group": "OH", "length_ang": 2.067, "bond_order": 0.41, "charge": -0.78, "hydrogen_bonds_accepted": 2, "angle_from_the_leaving_atom": 44}, {"atoms": "Ge1–H7", "group": "H", "length_ang": 1.531, "bond_order": 0.94, "charge": -0.11, "angle_from_the_leaving_atom": 135}, {"atoms": "Ge1–H8", "group": "H", "length_ang": 1.532, "bond_order": 0.93, "charge": -0.12, "angle_from_the_leaving_atom": 73}, {"atoms": "Ge1–H9", "group": "H", "length_ang": 1.53, "bond_order": 0.94, "charge": -0.12, "angle_from_the_leaving_atom": 66}], "other_changing_bonds": [{"atoms": "Sn2–H15", "length_ang": 1.91, "bond_order": 0.67}, {"atoms": "O5–H15", "length_ang": 1.365, "bond_order": 0.28}], "other_imaginary_modes_counted_as_real_per_cm": ["40i", "34i", "14i"]}, {"point": "the products' complex", "molecules": "GeH₄OF⁻ + SnH₄ + 2 H₂O", "free_energy_at_25_C_kJ_per_mol": {"ωB97M-V": 76.3, "PBE0-D3(BJ)": 91.4, "r²SCAN-D4": 81.3, "LC-ωPBE-D3(BJ)": 81.7, "CCSD(T)": 93.7, "ωB97M-V in C-PCM": 78.3}, "energy_without_thermal_terms_by_ωB97M-V_kJ_per_mol": 26.8, "centre": "Ge1", "centre's_charge": 0.83, "centre's_neighbours": [{"atoms": "Ge1–Sn2", "group": "SnH₄, which leaves", "length_ang": 4.284, "bond_order": 0, "charge": 0.63}, {"atoms": "Ge1–F3", "group": "F", "length_ang": 2.118, "bond_order": 0.28, "charge": -0.71, "hydrogen_bonds_accepted": 1}, {"atoms": "Ge1–O6", "group": "OH", "length_ang": 1.951, "bond_order": 0.53, "charge": -0.91, "hydrogen_bonds_accepted": 1}, {"atoms": "Ge1–H7", "group": "H", "length_ang": 1.536, "bond_order": 0.91, "charge": -0.14}, {"atoms": "Ge1–H8", "group": "H", "length_ang": 1.537, "bond_order": 0.93, "charge": -0.13}, {"atoms": "Ge1–H9", "group": "H", "length_ang": 1.532, "bond_order": 0.93, "charge": -0.13}]}], "barrier": {"at_25_C_kJ_per_mol": {"ωB97M-V": 145.7, "PBE0-D3(BJ)": 146.1, "r²SCAN-D4": 131.4, "LC-ωPBE-D3(BJ)": 155.5, "CCSD(T)": 161.1, "ωB97M-V in C-PCM": 131.4}, "range_over_the_methods_kJ_per_mol": 29.7, "that_range_as_percent_of_ωB97M-V's_barrier": 20, "by_ωB97M-V_it_runs": "from the separate reactants to saddle 2", "its_parts_by_ωB97M-V_kJ_per_mol": {"energy_in_a_vacuum": 30.0, "the_continuum": 79.0, "zero_point_energy": -9.2, "thermal_enthalpy": 1.6, "minus_T_times_entropy": 44.3}, "the_same_rise_by_the_structures'_B3LYP-D4_kJ_per_mol": 149.1}, "rates": [{"celsius": 25, "barrier_by_ωB97M-V_kJ_per_mol": 145.7, "log10_of_the_rate_per_second_with_1_mol_per_L_of_etchant": {"ωB97M-V": -12.7, "PBE0-D3(BJ)": -12.8, "r²SCAN-D4": -10.2, "LC-ωPBE-D3(BJ)": -14.5, "CCSD(T)": -15.4, "ωB97M-V in C-PCM": -10.2}, "log10_of_the_dilute_rate_constant_from_the_separate_reactants_by_ωB97M-V_L_per_mol_s": -12.7}, {"celsius": 80, "barrier_by_ωB97M-V_kJ_per_mol": 154.5, "log10_of_the_rate_per_second_with_1_mol_per_L_of_etchant": {"ωB97M-V": -10.0, "PBE0-D3(BJ)": -10.0, "r²SCAN-D4": -7.9, "LC-ωPBE-D3(BJ)": -11.4, "CCSD(T)": -12.3, "ωB97M-V in C-PCM": -7.9}}], "net_reaction": {"about": "That bond's reaction with the neutral reagent, between separate molecules in the continuum with no explicit water, each at 1 mol/L but for water, which is pure. Against eight measured equilibria, ωB97M-V's net reactions are 28 kJ/mol (109%) too favourable for the four in which HF replaces a borate's OH, and 6 (47%) off on average for the rest. Against the NBS tables (Wagman et al., J. Phys. Chem. Ref. Data 11, Suppl. 2, 1982), ωB97M-V in SMD hydrates a lone HF 14 kJ/mol (43%) too weakly, and a water 4 kJ/mol (16%) too strongly, which by itself makes the side with HF too high.", "smiles": "F + [GeH3][SnH3] >> [F][GeH3] + [SnH4]", "free_energy_at_25_C_kJ_per_mol": {"ωB97M-V": -15.0, "PBE0-D3(BJ)": -0.6, "r²SCAN-D4": -12.2, "LC-ωPBE-D3(BJ)": -12.1, "CCSD(T)": -3.2, "ωB97M-V in C-PCM": -10.6}, "energy_without_thermal_terms_by_ωB97M-V_kJ_per_mol": -6.0}, "other_saddles_or_held_points": {"about": "These are the structures' own B3LYP-D4 energies, with no thermal terms, above the reactants' complex. None is on the paths above.", "list": [{"between": ["the reactants' complex", "an intermediate with the bond broken and a new group on the centre"], "is_a_saddle": false, "energy_kJ_per_mol": 82.1, "changing_bonds_ang": ["Ge–Sn 4.19"]}, {"between": ["intermediate 1", "an intermediate with the bond broken and a new group on the centre"], "is_a_saddle": false, "energy_kJ_per_mol": 82.7, "changing_bonds_ang": ["Ge–O 3.46"]}, {"between": ["the products' complex", "an intermediate with the bond broken and a new group on the centre"], "is_a_saddle": true, "energy_kJ_per_mol": 157.3, "changing_bonds_ang": ["Sn–H 1.85", "O–H 1.50"]}]}, "starts_in_the_search": 8613, "series": ["MH₃–M′H₃, in which what changes is the elements M and M′", "GeH₃–SnH₃ with each etchant"], "structures_ang": {"the separate cluster": ["Ge -0.164 -1.088 -0.749", "Sn 0.156 1.044 0.721", "H -1.612 -1.182 -1.276", "H 0.789 -1.053 -1.963", "H 0.135 -2.367 0.061", "H -0.197 2.469 -0.172", "H 1.773 1.162 1.289", "H -0.880 1.014 2.090"], "the reactants' complex": ["Ge 1.438 0.525 1.091", "Sn 0.668 -1.920 1.583", "F -1.547 0.766 -1.662", "O -0.072 -1.231 -2.412", "O -2.466 0.171 0.685", "O -0.023 2.856 -1.760", "H 2.610 0.914 2.017", "H 1.909 0.681 -0.369", "H 0.288 1.522 1.337", "H 2.013 -2.908 1.995", "H -0.100 -2.642 0.225", "H -0.439 -1.967 2.895", "H -0.643 -0.466 -2.119", "H 0.049 -1.760 -1.609", "H -1.756 0.399 1.302", "H -2.101 0.409 -0.214", "H -0.606 2.046 -1.712", "H 0.776 2.605 -1.274"], "saddle 1": ["Ge -0.094 1.189 1.154", "Sn 2.726 -2.021 0.565", "F -0.013 2.901 0.503", "O -1.798 -0.771 -1.351", "O -1.494 2.013 -1.855", "O -0.889 -1.772 1.145", "H 0.699 1.242 2.462", "H 0.584 0.423 0.023", "H -1.601 1.013 1.324", "H 4.265 -2.963 0.601", "H 3.518 -0.590 1.322", "H 3.080 -1.400 -1.089", "H -2.740 -0.948 -1.495", "H -1.702 0.199 -1.482", "H -1.020 2.535 -1.182", "H -2.369 2.428 -1.912", "H 0.050 -2.015 1.000", "H -1.203 -1.461 0.267"], "intermediate 1": ["Ge -1.975 -0.908 -0.937", "Sn 2.400 -0.245 -1.069", "F -3.060 -0.638 -2.438", "O -0.629 1.100 2.265", "O 0.861 2.615 0.521", "O -0.633 -1.303 0.997", "H -1.480 -2.308 -1.300", "H -1.031 0.274 -1.156", "H -3.068 -0.775 0.123", "H 3.992 -1.039 -1.340", "H 1.857 -1.606 -0.003", "H 1.684 -1.038 -2.515", "H -0.162 1.110 3.114", "H -0.600 -0.452 1.509", "H 0.285 3.038 -0.136", "H -0.092 1.680 1.668", "H 0.287 -1.444 0.687", "H 1.363 1.939 0.008"], "saddle 2": ["Ge -1.304 -0.630 -0.778", "Sn 1.861 1.864 1.055", "F -1.424 -1.840 -2.373", "O 0.753 -1.839 -3.878", "O -1.136 0.556 0.907", "O -1.079 -0.890 3.221", "H -2.732 -1.020 -0.385", "H -1.075 0.565 -1.709", "H -0.112 -1.437 -0.262", "H 3.076 0.989 1.964", "H 2.078 3.463 1.736", "H 2.719 2.069 -0.459", "H -0.059 -1.835 -3.312", "H 1.352 -1.212 -3.447", "H 0.099 1.132 0.974", "H -1.754 1.306 0.899", "H -1.122 -0.353 2.390", "H -0.140 -0.887 3.459"], "the products' complex": ["Ge -0.054 -1.870 0.150", "Sn -0.351 2.403 0.191", "F -1.327 -2.245 -1.501", "O 3.024 0.372 1.106", "O -2.270 -0.082 -2.597", "O 1.193 -1.508 1.606", "H -1.046 -0.749 0.496", "H -0.401 -3.305 0.578", "H 1.035 -1.639 -0.902", "H -0.083 4.096 0.143", "H -1.917 2.072 -0.421", "H -0.237 1.854 1.806", "H 2.595 0.975 0.482", "H 0.819 1.617 -0.779", "H -1.907 -0.905 -2.167", "H -2.123 0.619 -1.944", "H 0.726 -1.394 2.448", "H 2.324 -0.312 1.306"]}, "run_times": ["search by a learned potential (OrbMol-v2) plus a model of solvation, 2 runs (10 to 18 atoms): 170 to 1,061 s each on 16 vCPUs (AMD EPYC, Intel Xeon).", "convergence of saddles, with the descents to their ends, by B3LYP-D4 in C-PCM water, in PySCF, 4 runs (18 atoms): 333 to 919 s each on 8 vCPUs (AMD EPYC, Intel Xeon).", "relaxation of the lowest candidates by B3LYP-D4 in C-PCM water, in PySCF, 3 runs (18 atoms): 278 to 365 s each on 8 vCPUs (AMD EPYC).", "vibrations by B3LYP-D4 in C-PCM water, in PySCF, 5 runs (18 atoms): 232 to 315 s each on 16 vCPUs (AMD EPYC, Intel Xeon).", "search by a learned potential (OrbMol-v2) plus a model of solvation, 4 runs (2 to 8 atoms): 11 to 22 s each on 4 vCPUs (AMD EPYC).", "relaxation of the lowest candidates by B3LYP-D4 in C-PCM water, in PySCF, 5 runs (2 to 10 atoms): 12 to 149 s each on 4 vCPUs (AMD EPYC, Intel Xeon).", "vibrations by B3LYP-D4 in C-PCM water, in PySCF, 5 runs (2 to 10 atoms): 7 to 75 s each on 4 vCPUs (AMD EPYC, Intel Xeon).", "def2-TZVPD single points in PySCF, in four functionals in SMD water, and in ωB97M-V also in C-PCM and a vacuum, 10 runs (2 to 18 atoms): 11 to 303 s each on 4 vCPUs (AMD EPYC, Intel Xeon)."]}